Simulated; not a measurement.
{"formula": "Y2MgPdO6", "space_group": "P2_1/c", "property": "Seebeck coefficient against doping and temperature", "of": {"carriers": "electrons"}, "method": {"name": "Boltzmann equation at a constant relaxation time, on r²SCAN's bands with spin–orbit coupling", "program": "The DFT code and BoltzTraP2 26.3.1", "known_error": "In our only tests with gaps over 1 eV in r²SCAN, on three oxides and TiCoSb, whose gaps reach 2.2 eV, it fell short of all 14 measured coefficients, typically by a third."}, "notes": ["BoltzTraP2 interpolated the bands from 147 k-points that symmetry leaves distinct, and misses further points near the edges by about 1 meV.", "Each mass is that of one parabolic band with as many electrons and the same conductivity or Seebeck coefficient.", "The values without an axis are for grains of all orientations side by side. In so low a symmetry the axes are the conductivity's principal ones, which are found anew at each doping and temperature.", "While one sign of carrier conducts, the coefficient depends on how the relaxation time changes with energy, and not on its length. The second set of values has scattering in proportion to the density of states, which in doped crystals missed measurements by more, nearly always falling short, and sometimes had the wrong sign.", "Doping only moves the Fermi level in the static crystal's bands, which is crude at 10²¹ per cm³. Phonon drag and polarons are left out, and whether the crystal can be so doped or so heated isn't calculated.", "The remaining notes are on the crystal's structure and ground state.", "In our tests on compounds of Rh, Ir, Pd, Pt or Au with oxygen or a halogen, the gap in r²SCAN was typically 30 to 50% narrower than HSE06's, which may itself be too wide."], "caution": "Some of these results are doubtful; see the notes after them.", "values": {"net_doping_per_cm3": [1e+18, 1e+19, 1e+20, 1e+21], "seebeck_coefficient_microvolt_per_K": {"300 K": [-705, -507, -311, -131], "600 K": [-782, -583, -385, -191], "900 K": [-816, -618, -419, -222]}, "seebeck_coefficient_with_scattering_by_density_of_states_microvolt_per_K": {"300 K": [-648, -450, -255, -83], "600 K": [-733, -535, -337, -147], "900 K": [-779, -580, -382, -187]}, "seebeck_coefficient_by_axis_microvolt_per_K": {"best conducting": {"300 K": [-715, -517, -321, -143], "600 K": [-794, -596, -398, -204], "900 K": [-824, -626, -428, -229]}, "second": {"300 K": [-700, -501, -305, -122], "600 K": [-765, -566, -368, -171], "900 K": [-798, -600, -402, -203]}, "third": {"300 K": [-683, -485, -287, -98], "600 K": [-753, -554, -356, -163], "900 K": [-800, -601, -403, -208]}}, "conductivity_over_relaxation_time_1e18_per_ohm_m_s": {"300 K": [0.0085, 0.085, 0.84, 7.6], "600 K": [0.0064, 0.064, 0.64, 5.9], "900 K": [0.0049, 0.049, 0.48, 4.5]}, "conductivity_over_relaxation_time_by_axis_1e18_per_ohm_m_s": {"best conducting": {"300 K": [0.015, 0.15, 1.5, 14], "600 K": [0.012, 0.12, 1.2, 12], "900 K": [0.0098, 0.098, 0.97, 9.2]}, "second": {"300 K": [0.0057, 0.057, 0.56, 5.0], "600 K": [0.0039, 0.039, 0.39, 3.4], "900 K": [0.0027, 0.027, 0.27, 2.4]}, "third": {"300 K": [0.005, 0.05, 0.49, 3.9], "600 K": [0.003, 0.03, 0.3, 2.5], "900 K": [0.0021, 0.021, 0.2, 1.8]}}, "fermi_level_above_the_conduction_band_bottom_eV": {"300 K": [-0.15, -0.09, -0.03, 0.05], "600 K": [-0.36, -0.24, -0.12, 0.01], "900 K": [-0.59, -0.41, -0.23, -0.04]}, "conductivity_mass_in_electron_masses": {"300 K": [3.3, 3.3, 3.4, 3.7], "600 K": [4.4, 4.4, 4.4, 4.8], "900 K": [5.8, 5.8, 5.8, 6.3]}, "seebeck_mass_in_electron_masses": {"300 K": [5.2, 5.2, 5.2, 5.1], "600 K": [4.7, 4.7, 4.6, 4.5], "900 K": [4.1, 4.0, 4.0, 3.8]}, "highest_power_factor_over_relaxation_time_1e10_W_per_m_K2_s": {"300 K": 13, "600 K": 21, "900 K": 22}, "doping_at_that_power_factor_per_cm3": {"300 K": 7e+20, "600 K": 1e+21, "900 K": 1e+21}, "seebeck_coefficient_at_that_power_factor_microvolt_per_K": {"300 K": -158, "600 K": -191, "900 K": -222}, "gap_of_these_bands_eV": 2.11}, "structure": {"cell": {"a": 5.297, "b": 5.638, "c": 9.262, "beta": 124.62}, "sites": [["Y", "4e", 0.2697, 0.0723, 0.7491], ["Mg", "2a", 0, 0, 0], ["Pd", "2d", 0.5, 0, 0.5], ["O", "4e", 0.1364, 0.044, 0.2532], ["O", "4e", 0.2502, 0.6927, 0.0576], ["O", "4e", 0.3743, 0.1991, 0.06]], "relaxed_in": "r²SCAN", "starting_structure": "a calculated one from the Alexandria database"}, "ground_state": {"method": "r²SCAN", "program": "dft", "energy_above_hull_meV_per_atom": 10, "magnetic_order": "none"}, "notes_on_the_results": {"notes": ["The bands have a gap of 2.11 eV, against a gap of 2.14 eV without spin–orbit coupling.", "Within 0.3 eV of their bottom, the conduction bands have minima at the zone-boundary point k = (0.5, 0.5, −0.5) (one valley, shared by 2 bands) and at Γ (one valley, 0.17 eV higher). Here k is in the reciprocal axes of the conventional cell. Valleys with a barrier of under 15 meV between them count as one.", "The highest power factor is sought among the dopings of 10¹⁷ to 10²¹ per cm³ that give the coefficient the carriers' own sign, and leave the Fermi level within 0.5 eV of the gap. At 600 and 900 K it is still rising at one of those limits."]}, "run_times": {"this_property": ["r²SCAN+SOC single point with band energies, 2 runs (20 atoms, 48 k-points): 16 s (bands at 57 k-points) and 28 s (bands at 110 k-points) on 16 vCPUs (AMD EPYC).", "BoltzTraP2, band interpolation and Boltzmann transport (20 atoms, 14 bands, 147 irreducible k-points): 5 s on 4 vCPUs (Intel Xeon).", "BoltzTraP2, band interpolation and search for valleys (20 atoms, 14 bands, 147 irreducible k-points): 2 s on 4 vCPUs (Intel Xeon).", "Together these used 12 vCPU-minutes."]}}